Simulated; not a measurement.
{"formula": "C10H10N2O2S", "space_group": "Cc", "property": "refractive index and optical absorption", "method": {"name": "r²SCAN+rVV10 by independent particles, moved to HSE06's gap, without excitons, local fields, phonons or spin–orbit coupling", "program": "dft", "known_error": "In our tests on three crystals of molecules or rare-gas atoms the refractive index was 6 to 9% too high, partly because their relaxed cells are denser than the measured ones."}, "notes": ["Local fields, which are strong in a molecule or a molecular ion, would lower the index most along its bonds, and can halve the birefringence, though they hardly changed a carbonate's.", "The onsets rest on HSE06's gap, which is too narrow in such crystals, and leave out excitons, which lower a real edge and so take back much of that error, or reverse it. In our two tests, that gap lay 0.3 and 0.4 eV above the measured edge of absorption.", "The remaining notes are on the crystal's structure and ground state.", "In a crystal of molecules, the gap in r²SCAN+rVV10 was typically 35 to 45% narrower than by G₀W₀ in our tests."], "caution": "The crystal's structure or ground state is in some doubt; see the notes after the results.", "structure": {"cell": {"a": 8.557, "b": 13.447, "c": 9.479, "beta": 114.01}, "sites": [["C", "4a", 0, 0.0012, 0], ["C", "4a", 0.0404, 0.2585, 0.7913], ["C", "4a", 0.0523, 0.3236, 0.1744], ["C", "4a", 0.0638, 0.2849, 0.3157], ["C", "4a", 0.1583, 0.4002, 0.1682], ["C", "4a", 0.1841, 0.3197, 0.4556], ["C", "4a", 0.2799, 0.4336, 0.3085], ["C", "4a", 0.3069, 0.0063, 0.2452], ["C", "4a", 0.2963, 0.3935, 0.4513], ["C", "4a", 0.3722, 0.0977, 0.1931], ["H", "4a", -0.0234, 0.2263, 0.3154], ["H", "4a", 0.0759, 0.2136, 0.895], ["H", "4a", 0.1552, 0.2798, 0.7756], ["H", "4a", 0.1478, 0.4306, 0.0589], ["H", "4a", 0.1921, 0.2892, 0.564], ["H", "4a", 0.2397, 0.0276, 0.3166], ["H", "4a", 0.4152, 0.0393, 0.819], ["H", "4a", 0.4422, 0.4639, 0.7609], ["H", "4a", 0.4531, 0.2812, 0.1898], ["H", "4a", 0.4578, 0.2058, 0.5675], ["O", "4a", 0.3521, 0.1179, 0.0628], ["O", "4a", 0.4592, 0.1537, 0.3171], ["N", "4a", 0.4108, 0.5016, 0.3439], ["N", "4a", 0.4351, 0.4364, 0.5698], ["S", "4a", 0.1795, 0.0737, 0.5888]], "relaxed_in": "r²SCAN+rVV10", "starting_structure": "a measured one from the Crystallography Open Database"}, "values": {"refractive_index_at_long_wavelengths": 1.78, "electronic_permittivity": 3.17, "refractive_index_at_589_nm": 1.83, "refractive_index_at_589_nm_by_polarisation": {"at 28° from a": 1.74, "along b": 1.78, "at 52° from c": 1.96}, "birefringence_at_long_wavelengths": 0.188, "birefringence_at_589_nm": 0.217, "abbe_number": 20, "onset_of_direct_absorption_at_1_per_μm_eV": 4.31, "onset_above_band_gap_eV": 0.0, "onset_of_direct_absorption_at_10_per_μm_eV": 4.46, "direct_absorption_at_589_nm_per_μm": 0, "efficiency_of_an_ideal_solar_cell_0.5_μm_thick_by_direct_absorption_percent": 0.0}, "ground_state": {"method": "r²SCAN+rVV10", "program": "dft", "energy_above_hull_meV_per_atom": 210, "magnetic_order": "none"}, "notes_on_the_results": {"notes": ["Every transition is moved up by 0.76 eV, which makes the least direct gap 4.31 eV, as in HSE06. That is also its band gap.", "The transition across r²SCAN+rVV10's least direct gap, at Γ, is weak: its Kane energy 2|p|²/m is 0.73 eV, as a mean over polarisations. The first transition at that point whose mean Kane energy is 1 eV or more lies 0.29 eV higher.", "Some polarisation reaches 1 per μm at 4.31 eV, and at 4.51 eV all of them do, a spread of 0.20 eV. The first polarisation lies along b and the last at 13° from c, 90° apart.", "Up to 11 eV, the mean ε₂, smoothed by 0.1 eV, has 6 peaks, of which the lowest in energy and the most prominent are 5.7 at 4.7 eV, 3.3 at 6.2 eV, 1.7 at 7.6 eV and 2.3 at 9.5 eV.", "The remaining notes are on the crystal's structure and ground state.", "Its volume ends 8% smaller and its cell's a ends 8% shorter than in the measured structure from which it began. The calculation leaves out thermal and zero-point expansion."]}, "run_times": {"this_property": ["HSE06 single point with band energies (50 atoms, 18 k-points, bands at 4 k-points): 24 s on 16 vCPUs (AMD EPYC).", "r²SCAN+rVV10 single point with independent-particle optics (50 atoms, 45 k-points, 199 bands, k·p interpolation between the k-points): 34 s on 16 vCPUs (AMD EPYC).", "r²SCAN+rVV10 single point with independent-particle optics (50 atoms, 45 k-points, 1 k-point for the optics, 76 empty bands): 26 s on 16 vCPUs (AMD EPYC).", "Together these used 22 vCPU-minutes."]}}